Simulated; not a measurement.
{"formula": "V5Re4", "space_group": "I4/mmm", "property": "Bader charges", "method": {"name": "r²SCAN, with Bader's analysis of the density", "program": "our DFT code", "known_error": "In our tests on over 100 crystals, our DFT code's and VASP's mean charges of an element differed by 0.01 e in the median, and by about 0.3 e at most, in perchlorates, where our DFT code's match a calculation with all the electrons."}, "notes": ["Sites are numbered by element in the order of the structure's list, and are given only where an element's atoms differ by 0.05 e or more.", "A Bader charge is not an oxidation state: in a salt it's usually smaller, and in an alloy it also counts how the atoms share the space.", "Our own script averages the atoms' charges, and gives any maximum of the density on a bond between two like atoms of a non-metal or metalloid to those atoms.", "Electrons between the atoms, as in an electride, count as an atom's unless the density has a maximum there.", "The values leave out spin–orbit coupling."], "values": {"mean_charges_e": {"V": 0.74, "Re": -0.92}, "charges_of_unlike_sites_e": {"V1": 1.02, "V2": 0.67}, "mean_basin_volumes_Å3": {"V": 10.4, "Re": 18.0}}, "structure": {"cell": {"a": 9.061, "c": 3.02}, "sites": [["V", "2a", 0, 0, 0], ["V", "8i", 0.3335, 0, 0], ["Re", "8h", 0.3342, 0.3342, 0]], "relaxed_in": "r²SCAN", "starting_structure": "a calculated one from the Alexandria database"}, "ground_state": {"method": "r²SCAN", "program": "our DFT code", "energy_above_hull_meV_per_atom": 45, "magnetic_order": "none"}, "run_times": {"this_property": ["Our DFT code, r²SCAN single point with Bader charges (9 atoms, 768 k-points): 32 s on 4 vCPUs (Intel Xeon)."]}}